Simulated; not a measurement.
{"series": "P in place of the Si on the dangling bonds in a stack of Al₂O₃ on Si(001)", "what_changes": "the site", "about": "These values are gathered from the members' own records, and the series may have further members that aren't given here. A pair of members is compared in the methods that have both. The methods disagree on it if two put it in opposite orders, each by more than any stated margin, and it's otherwise too close to tell if one is within that margin. Signs are counted likewise. A percentage is null where the mean size is within the margin. Agreement between methods doesn't show that they're right.", "quantities": [{"quantity": "the energy that passivation takes up, in eV, with atoms exchanged with their elements and the Fermi level at mid-gap in Si", "methods_and_checks": ["Plane-wave PAW DFT, with waves that fade out about a cutoff of 510 eV and end at 561, the one k-point (¼, ¼, ¼) and 0.01 eV of Gaussian smearing. The meta-GGA r²SCAN and the screened hybrid HSE06 each relaxed all the atoms, at a fixed lattice. The learned potential PET-MAD proposed the forms. Each defect is in its lowest held charge, and a group such as OH is whole unless a note says otherwise. A layer's band edges are calculated apart, in the same functional on a k-mesh, and lined up by the potential at its inner atoms. They are the bulk material's, and lack a thin layer's confinement, though a monolayer's are those of the lone sheet. A crystal's have r²SCAN's shift from spin–orbit coupling, which nothing else has, and a glass's lie in the tails of its bands. Against 10 measured activation energies of H₂'s reaction with dangling bonds and of the H's loss, with zero-point terms, HSE06 was 0.35 eV off on average (16% of their size). That missed our marks, but beat predicting no change between like cases. The others' mean misses were: HISS 0.36 eV (17%), r²SCAN 0.39 eV (18%). At the Si and Ge of a channel, its barriers counted from H₂ in the gas were on average 0.33 eV too low (21%), and its energies to free an H atom 0.48 eV too high (18%). Some of the measured barriers count from H₂ dissolved in the oxide, which could move that first error by 0.1 eV (6%) either way. Those are all in Si, SiGe, SiC or SiO₂, and no other material's, passivant's or step's energy was checked. r²SCAN's anharmonic X–H stretches were on average 2.6% from 12 measured ones, some of them on free surfaces. That failed our check, as it did no better between like cases than predicting no change. Against 10 measured levels of dangling bonds at Si and SiC under SiO₂, HSE06 was 0.58 eV off on average (28% of the gap). That failed our check, as it did no better between like cases than predicting no change. On Si its +1/0 levels were on average 0.31 eV too low (28%), and its 0/−1 levels 0.13 eV too high (12%). On SiC those of a C adatom over a second-layer C, which may not be the measured centre, were 2.01 eV too high (62%). Against 46 measured levels of main-group defects in bulk crystals, placed in the middle of such stacks' channels, HSE06 gave a value for 43, and was 0.13 eV off on average (7% of the gap). That missed our marks, but beat predicting no change between like cases. Against 24 measured levels of transition metals placed likewise, HSE06 was 0.18 eV off on average (13% of the gap). That passed our check. Against 9 measured levels in insulators, which are less surely assigned, HSE06 gave a value for 7, and was 0.54 eV off on average (8% of the insulator's calculated gap), mostly too low. That missed our marks, but beat predicting no change between like cases. Against 36 measured valence offsets at insulators, HSE06 was 0.73 eV off on average (36% of their size), mostly too low. That missed our marks, but beat predicting no change between like cases. HSE06's isotropic hyperfine couplings were a median of 22% from 9 measured ones. That missed our marks, but beat predicting no change between like cases. For Al₂O₃ on Si(001), the HSE06 barrier for holes from Si into amorphous Al₂O₃, as a mean over its interfaces, is 0.44 eV (14%) under the median of 4 laboratories' measurements, which span 0.8 eV. For Al₂O₃ on Si(001), the HSE06 barrier for electrons from the valence edge of Si into amorphous Al₂O₃, as a mean over its interfaces, is 0.74 eV (22%) under the median of 2 laboratories' measurements. On Al₂O₃ on Si(001): The disorder of so small a cell leaves a built-in field of about 0.7 V/nm in the film, in HSE06, which shifts its levels with depth."], "members": [{"member": "a dangling bond on Si, backed by three Si, at H108, 0.9 Å into the Si from interface 1, the upper (001) face of Si under Al₂O₃", "HSE06": -1.6, "HISS": -1.66, "r²SCAN": -1.54}, {"member": "a dangling bond on Si, backed by three Si, at H126, 0.6 Å into the Si from interface 2, the lower (001) face of Si under Al₂O₃", "HSE06": -1.49, "HISS": -1.51, "r²SCAN": -1.44}, {"member": "a dangling bond on Si, backed by two Si and one O, at H114, 0.6 Å into the Si from interface 1, the upper (001) face of Si under Al₂O₃", "note": "At mid-gap HSE06 has the charge +1 when bare, and 0 with the passivant. With the passivant: In HSE06's charge −2 every held start rebonded, so that the defect left the site at which it was made, or spread into the glass. A level to a charge that stayed includes that rearrangement, which needn't be undone when the carrier returns.", "HSE06": -0.26, "HISS": -0.24, "r²SCAN": -0.27}, {"member": "a dangling bond on Si, backed by two Si and one O, at H120, 0.6 Å into the Si from interface 2, the lower (001) face of Si under Al₂O₃", "note": "At mid-gap HSE06 has the charge 0 when bare, and −1 with the passivant. Bare: In charge 0 the atoms ended in different forms in HSE06 and r²SCAN, so part of their difference is one of structure.", "HSE06": -0.69, "HISS": -0.66, "r²SCAN": -0.81}], "agreement": {"margin": 0.05, "all methods": {"on_each_member's_sign": {"agree": 4, "disagree": 0}, "on_each_pair's_order": {"agree": 6, "disagree": 0}}, "HISS against HSE06": {"on_each_member's_sign": {"agree": 4, "disagree": 0}, "on_each_pair's_order": {"agree": 6, "disagree": 0}, "mean_difference": -0.0075, "mean_absolute_difference_as_percent_of_the_mean_size": 3.2, "mean_absolute_difference_in_changes_between_members_as_percent_of_their_mean_size": 6.4}, "r²SCAN against HSE06": {"on_each_member's_sign": {"agree": 4, "disagree": 0}, "on_each_pair's_order": {"agree": 6, "disagree": 0}, "mean_difference": -0.005, "mean_absolute_difference_as_percent_of_the_mean_size": 5.9, "mean_absolute_difference_in_changes_between_members_as_percent_of_their_mean_size": 12.4}}}, {"quantity": "the level 0/−1 with the passivant, in eV over the valence edge of Si", "methods_and_checks": ["Plane-wave PAW DFT, with waves that fade out about a cutoff of 510 eV and end at 561, the one k-point (¼, ¼, ¼) and 0.01 eV of Gaussian smearing. The meta-GGA r²SCAN and the screened hybrid HSE06 each relaxed all the atoms, at a fixed lattice. The learned potential PET-MAD proposed the forms. Each defect is in its lowest held charge, and a group such as OH is whole unless a note says otherwise. A layer's band edges are calculated apart, in the same functional on a k-mesh, and lined up by the potential at its inner atoms. They are the bulk material's, and lack a thin layer's confinement, though a monolayer's are those of the lone sheet. A crystal's have r²SCAN's shift from spin–orbit coupling, which nothing else has, and a glass's lie in the tails of its bands. Against 10 measured activation energies of H₂'s reaction with dangling bonds and of the H's loss, with zero-point terms, HSE06 was 0.35 eV off on average (16% of their size). That missed our marks, but beat predicting no change between like cases. The others' mean misses were: HISS 0.36 eV (17%), r²SCAN 0.39 eV (18%). At the Si and Ge of a channel, its barriers counted from H₂ in the gas were on average 0.33 eV too low (21%), and its energies to free an H atom 0.48 eV too high (18%). Some of the measured barriers count from H₂ dissolved in the oxide, which could move that first error by 0.1 eV (6%) either way. Those are all in Si, SiGe, SiC or SiO₂, and no other material's, passivant's or step's energy was checked. r²SCAN's anharmonic X–H stretches were on average 2.6% from 12 measured ones, some of them on free surfaces. That failed our check, as it did no better between like cases than predicting no change. Against 10 measured levels of dangling bonds at Si and SiC under SiO₂, HSE06 was 0.58 eV off on average (28% of the gap). That failed our check, as it did no better between like cases than predicting no change. On Si its +1/0 levels were on average 0.31 eV too low (28%), and its 0/−1 levels 0.13 eV too high (12%). On SiC those of a C adatom over a second-layer C, which may not be the measured centre, were 2.01 eV too high (62%). Against 46 measured levels of main-group defects in bulk crystals, placed in the middle of such stacks' channels, HSE06 gave a value for 43, and was 0.13 eV off on average (7% of the gap). That missed our marks, but beat predicting no change between like cases. Against 24 measured levels of transition metals placed likewise, HSE06 was 0.18 eV off on average (13% of the gap). That passed our check. Against 9 measured levels in insulators, which are less surely assigned, HSE06 gave a value for 7, and was 0.54 eV off on average (8% of the insulator's calculated gap), mostly too low. That missed our marks, but beat predicting no change between like cases. Against 36 measured valence offsets at insulators, HSE06 was 0.73 eV off on average (36% of their size), mostly too low. That missed our marks, but beat predicting no change between like cases. HSE06's isotropic hyperfine couplings were a median of 22% from 9 measured ones. That missed our marks, but beat predicting no change between like cases. For Al₂O₃ on Si(001), the HSE06 barrier for holes from Si into amorphous Al₂O₃, as a mean over its interfaces, is 0.44 eV (14%) under the median of 4 laboratories' measurements, which span 0.8 eV. For Al₂O₃ on Si(001), the HSE06 barrier for electrons from the valence edge of Si into amorphous Al₂O₃, as a mean over its interfaces, is 0.74 eV (22%) under the median of 2 laboratories' measurements. On Al₂O₃ on Si(001): The disorder of so small a cell leaves a built-in field of about 0.7 V/nm in the film, in HSE06, which shifts its levels with depth."], "members": [{"member": "a dangling bond on Si, backed by two Si and one O, at H114, 0.6 Å into the Si from interface 1, the upper (001) face of Si under Al₂O₃", "note": "In HSE06 these two charges are never the lowest together. With the passivant: In HSE06's charge −2 every held start rebonded, so that the defect left the site at which it was made, or spread into the glass. A level to a charge that stayed includes that rearrangement, which needn't be undone when the carrier returns.", "HSE06": 0.77, "HISS": 1.06, "TASK": -0.02, "r²SCAN": 0.26}, {"member": "a dangling bond on Si, backed by two Si and one O, at H120, 0.6 Å into the Si from interface 2, the lower (001) face of Si under Al₂O₃", "note": "Bare: In charge 0 the atoms ended in different forms in HSE06 and r²SCAN, so part of their difference is one of structure.", "HSE06": 0.19, "HISS": 0.37, "TASK": -0.65, "r²SCAN": -0.3}], "agreement": {"margin": 0.05, "HISS against HSE06": {"on_each_member's_sign": {"agree": 2, "disagree": 0}, "on_each_pair's_order": {"agree": 1, "disagree": 0}, "mean_difference": 0.235, "mean_absolute_difference_as_percent_of_the_mean_size": 49.0, "mean_absolute_difference_in_changes_between_members_as_percent_of_their_mean_size": 19.0}, "TASK against HSE06": {"on_each_member's_sign": {"agree": 0, "disagree": 1, "too_close_to_tell": 1}, "on_each_pair's_order": {"agree": 1, "disagree": 0}, "mean_difference": -0.815, "mean_absolute_difference_as_percent_of_the_mean_size": 169.8, "mean_absolute_difference_in_changes_between_members_as_percent_of_their_mean_size": 8.6}, "r²SCAN against HSE06": {"on_each_member's_sign": {"agree": 1, "disagree": 1}, "on_each_pair's_order": {"agree": 1, "disagree": 0}, "mean_difference": -0.5, "mean_absolute_difference_as_percent_of_the_mean_size": 104.2, "mean_absolute_difference_in_changes_between_members_as_percent_of_their_mean_size": 3.4}}}, {"quantity": "the level −1/−2 with the passivant, in eV over the valence edge of Si", "methods_and_checks": ["Plane-wave PAW DFT, with waves that fade out about a cutoff of 510 eV and end at 561, the one k-point (¼, ¼, ¼) and 0.01 eV of Gaussian smearing. The meta-GGA r²SCAN and the screened hybrid HSE06 each relaxed all the atoms, at a fixed lattice. The learned potential PET-MAD proposed the forms. Each defect is in its lowest held charge, and a group such as OH is whole unless a note says otherwise. A layer's band edges are calculated apart, in the same functional on a k-mesh, and lined up by the potential at its inner atoms. They are the bulk material's, and lack a thin layer's confinement, though a monolayer's are those of the lone sheet. A crystal's have r²SCAN's shift from spin–orbit coupling, which nothing else has, and a glass's lie in the tails of its bands. Against 10 measured activation energies of H₂'s reaction with dangling bonds and of the H's loss, with zero-point terms, HSE06 was 0.35 eV off on average (16% of their size). That missed our marks, but beat predicting no change between like cases. The others' mean misses were: HISS 0.36 eV (17%), r²SCAN 0.39 eV (18%). At the Si and Ge of a channel, its barriers counted from H₂ in the gas were on average 0.33 eV too low (21%), and its energies to free an H atom 0.48 eV too high (18%). Some of the measured barriers count from H₂ dissolved in the oxide, which could move that first error by 0.1 eV (6%) either way. Those are all in Si, SiGe, SiC or SiO₂, and no other material's, passivant's or step's energy was checked. r²SCAN's anharmonic X–H stretches were on average 2.6% from 12 measured ones, some of them on free surfaces. That failed our check, as it did no better between like cases than predicting no change. Against 10 measured levels of dangling bonds at Si and SiC under SiO₂, HSE06 was 0.58 eV off on average (28% of the gap). That failed our check, as it did no better between like cases than predicting no change. On Si its +1/0 levels were on average 0.31 eV too low (28%), and its 0/−1 levels 0.13 eV too high (12%). On SiC those of a C adatom over a second-layer C, which may not be the measured centre, were 2.01 eV too high (62%). Against 46 measured levels of main-group defects in bulk crystals, placed in the middle of such stacks' channels, HSE06 gave a value for 43, and was 0.13 eV off on average (7% of the gap). That missed our marks, but beat predicting no change between like cases. Against 24 measured levels of transition metals placed likewise, HSE06 was 0.18 eV off on average (13% of the gap). That passed our check. Against 9 measured levels in insulators, which are less surely assigned, HSE06 gave a value for 7, and was 0.54 eV off on average (8% of the insulator's calculated gap), mostly too low. That missed our marks, but beat predicting no change between like cases. Against 36 measured valence offsets at insulators, HSE06 was 0.73 eV off on average (36% of their size), mostly too low. That missed our marks, but beat predicting no change between like cases. HSE06's isotropic hyperfine couplings were a median of 22% from 9 measured ones. That missed our marks, but beat predicting no change between like cases. For Al₂O₃ on Si(001), the HSE06 barrier for holes from Si into amorphous Al₂O₃, as a mean over its interfaces, is 0.44 eV (14%) under the median of 4 laboratories' measurements, which span 0.8 eV. For Al₂O₃ on Si(001), the HSE06 barrier for electrons from the valence edge of Si into amorphous Al₂O₃, as a mean over its interfaces, is 0.74 eV (22%) under the median of 2 laboratories' measurements. On Al₂O₃ on Si(001): The disorder of so small a cell leaves a built-in field of about 0.7 V/nm in the film, in HSE06, which shifts its levels with depth."], "members": [{"member": "a dangling bond on Si, backed by two Si and one O, at H114, 0.6 Å into the Si from interface 1, the upper (001) face of Si under Al₂O₃", "note": "In HSE06 these two charges are never the lowest together. With the passivant: In HSE06's charge −2 every held start rebonded, so that the defect left the site at which it was made, or spread into the glass. A level to a charge that stayed includes that rearrangement, which needn't be undone when the carrier returns.", "HSE06": 0.71, "HISS": 1.0, "TASK": 0.41, "r²SCAN": 0.44}, {"member": "a dangling bond on Si, backed by two Si and one O, at H120, 0.6 Å into the Si from interface 2, the lower (001) face of Si under Al₂O₃", "note": "Bare: In charge 0 the atoms ended in different forms in HSE06 and r²SCAN, so part of their difference is one of structure."}]}]}